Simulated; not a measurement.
{"formula": "CsFe4HC13O13", "space_group": "Cc", "property": "Mössbauer parameters", "of": {"nucleus": "57Fe"}, "method": {"name": "r²SCAN+rVV10", "program": "dft", "known_error": "In our tests its isomer shifts missed 37 measured ones by 0.07 mm/s on average, and its splittings were typically a quarter off, but far more in FeSi, FeP and FeSe and where d orbitals are nearly degenerate."}, "notes": ["The parameters are for atoms at rest. Velocities are for the γ ray of 14.41 keV. The splitting has the sign of eQVzz, for the excited level's tabulated quadrupole moment Q of +160 mb (Stone, IAEA, INDC(NDS)-0833, 2021). A site's number counts its element's sites in the structure's order.", "The isomer shift is against α-iron, at room temperature, from the density at the nucleus by a straight line that is fitted to the measured shifts of 37 sites.", "The remaining notes are on the crystal's structure and ground state.", "The gap in r²SCAN+rVV10 is typically 20 to 30% too narrow, by our tests."], "caution": "The crystal's structure or ground state is in some doubt; see the notes after the results.", "structure": {"cell": {"a": 9.373, "b": 13.875, "c": 14.816, "beta": 92.89}, "sites": [["Cs", "4a", 0.0005, 0.0473, 0.0022], ["Fe", "4a", 0.0158, 0.3293, 0.6935], ["Fe", "4a", 0.2092, 0.2874, 0.8182], ["Fe", "4a", 0.3033, 0.2523, 0.2715], ["Fe", "4a", 0.4702, 0.1267, 0.3599], ["H", "4a", 0.4915, 0.0762, 0.2612], ["C", "4a", 0.0051, 0.2303, 0.6209], ["C", "4a", 0.0246, 0.2398, 0.8047], ["C", "4a", 0.105, 0.4504, 0.9034], ["C", "4a", 0.1895, 0.3666, 0.6713], ["C", "4a", 0.1792, 0.2709, 0.356], ["C", "4a", 0.2141, 0.1556, 0.2205], ["C", "4a", 0.2357, 0.2398, 0.926], ["C", "4a", 0.2321, 0.3361, 0.1908], ["C", "4a", 0.3037, 0.1965, 0.7643], ["C", "4a", 0.3316, 0.0429, 0.3652], ["C", "4a", 0.348, 0.3755, 0.8243], ["C", "4a", 0.4369, 0.0862, 0.1178], ["C", "4a", 0.432, 0.1848, 0.4611], ["O", "4a", 0.0023, 0.1653, 0.5724], ["O", "4a", 0.0916, 0.2799, 0.4069], ["O", "4a", 0.1469, 0.0944, 0.1869], ["O", "4a", 0.1806, 0.493, 0.4374], ["O", "4a", 0.1833, 0.3892, 0.1385], ["O", "4a", 0.2436, 0.014, 0.8723], ["O", "4a", 0.2458, 0.2079, 0.9979], ["O", "4a", 0.2869, 0.3962, 0.6343], ["O", "4a", 0.3674, 0.1378, 0.7295], ["O", "4a", 0.3909, 0.0291, 0.0683], ["O", "4a", 0.4073, 0.2228, 0.5276], ["O", "4a", 0.444, 0.4272, 0.8308], ["O", "4a", 0.4617, 0.3384, 0.3179]], "relaxed_in": "r²SCAN+rVV10", "starting_structure": "a measured one from the Crystallography Open Database"}, "values": {"sites": {"Fe1": {"isomer_shift_mm_per_s": -0.19, "quadrupole_splitting_mm_per_s": -0.78, "Vzz_1e21_V_per_m2": -4.65, "asymmetry": 0.16, "Vzz_axis": "at 65° to its shortest bond (to H)"}, "Fe2": {"isomer_shift_mm_per_s": -0.21, "quadrupole_splitting_mm_per_s": -1.98, "Vzz_1e21_V_per_m2": -11.9, "asymmetry": 0.06, "Vzz_axis": "towards a neighbouring C"}, "Fe3": {"isomer_shift_mm_per_s": -0.11, "quadrupole_splitting_mm_per_s": 0.62, "Vzz_1e21_V_per_m2": 3.4, "asymmetry": 0.77, "Vzz_axis": "at 28° to its shortest bond (to C)"}, "Fe4": {"isomer_shift_mm_per_s": -0.21, "quadrupole_splitting_mm_per_s": -0.69, "Vzz_1e21_V_per_m2": -4.07, "asymmetry": 0.35, "Vzz_axis": "at 60° to its shortest bond (to H)"}}, "mean_isomer_shift_mm_per_s": -0.18}, "ground_state": {"method": "r²SCAN+rVV10", "program": "dft", "energy_above_hull_meV_per_atom": 389, "magnetic_order": "none"}, "notes_on_the_results": {"notes": ["By Löwdin's projections, Fe1's d orbitals hold 6.92 electrons, and dxy + dx²−y² − (dxz + dyz)/2 − dz² is −0.05, with z along the axis of Vzz; Fe2's d orbitals hold 6.89 electrons, and dxy + dx²−y² − (dxz + dyz)/2 − dz² is −0.15, with z along the axis of Vzz; Fe4's d orbitals hold 6.92 electrons, and dxy + dx²−y² − (dxz + dyz)/2 − dz² is −0.05, with z along the axis of Vzz. These counts move charge from anions to cations, so they compare only between sites with like neighbours, and to about 0.03 electron. A positive imbalance makes Vzz more positive, but uneven p orbitals, which aren't counted, often outweigh it.", "The remaining notes are on the crystal's structure and ground state.", "Its volume ends 6% smaller than in the measured structure from which it began."]}, "run_times": {"this_property": ["r²SCAN+rVV10 single point with electric field gradients (64 atoms, 48 k-points): 2.4 min on 16 vCPUs (AMD EPYC).", "r²SCAN+rVV10 single point (64 atoms, 48 k-points): 2.7 min on 16 vCPUs (AMD EPYC).", "Together these used 81 vCPU-minutes."]}}